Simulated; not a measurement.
{"formula": "ZrI2Br", "space_group": "Cmcm", "property": "magnetic moments under pressure", "method": {"name": "r²SCAN+rVV10, from cells of slightly less and more volume with the shape and atoms relaxed, at 0 K", "program": "dft", "known_error": "In our tests of r²SCAN on three strongly magnetic metals, the net moment's fall with pressure was within 12% of the measured one in two of them, but three times too small in YFe₂, and in 29 crystals whose d ln m/d ln V was 1 or more, another meta-GGA found no magnetic order in half, and typically differed by a factor of two in the rest."}, "notes": ["Its molecules, chains or layers are only weakly bound to one another, so the modulus, and any slope per GPa, is rough.", "The values leave out spin–orbit coupling.", "The remaining notes are on the crystal's structure and ground state.", "Without a U, r²SCAN+rVV10 can turn an insulating oxide or halide with moments into a metal.", "r²SCAN+rVV10 can give a metal moments that are too large, or that the real one lacks, and can choose the wrong order."], "caution": "Some of these results are doubtful; see the notes after them.", "structure": {"cell": {"a": 12.912, "b": 6.929, "c": 6.42}, "sites": [["Zr", "4a", 0, 0, 0], ["I", "8g", 0.1609, 0.1817, 0.25], ["Br", "4c", 0, 0.6869, 0.25]], "relaxed_in": "r²SCAN+rVV10", "starting_structure": "a calculated one from the Open Quantum Materials Database"}, "values": {"log_moment_slope_with_log_volume": null, "hydrostatic_bulk_modulus_GPa": 12.8}, "ground_state": {"method": "r²SCAN+rVV10", "program": "dft", "energy_above_hull_meV_per_atom": 6, "magnetic_order": "antiferromagnetic", "kind_of_order_is_decided_in_this_method": false}, "notes_on_the_results": {"notes": ["With 2% less and more volume (steps of 0.02 in ln V), and the shape and atoms relaxed, in the same magnetic order, the pressure changes by +0.27 and −0.24 GPa, which is a bulk modulus of 12.8 GPa. Each 1% of volume changes a by 0.46%, b by 0.42% and c by 0.12%.", "The integral of the spin density's size, which is 0.06 μB per atom, changes by −14.05% when squeezed and by +8.26% when stretched. Those make no single slope, as where the spin state changes. The squeezed side alone gives a d ln m/d ln V of 7.02 and the stretched side 4.13, and neither counts as a result.", "The remaining notes are on the crystal's structure and ground state.", "An estimate puts this formula's other structure higher. It rests on a stored DFT result in the DFT code's r²SCAN, shifted by a fit to the scale of the DFT code's r²SCAN+rVV10. Only the shift depends on a structure that a learned potential relaxed.", "The magnetic order is undecided, since the lowest states are too close to rank with confidence."]}, "run_times": {"this_property": ["r²SCAN+rVV10 relaxation in a fixed cell, 6 runs (16 atoms, 180 k-points, spin-polarised): from 33 s (1 step) to 94 s (4 steps) on 16 vCPUs (Intel Xeon), summing to 6.4 min."]}}